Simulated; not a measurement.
{"formula": "VAl28", "space_group": "I-43m", "property": "magnetic ground state among collinear orders", "method": {"name": "r²SCAN", "program": "dft", "known_error": "On metals of V to Ni other than oxides and halides in our tests, it told rightly whether a magnet has a net moment or is an antiferromagnet in 82 of 96, made strong magnets' net moments 14% too large on average, and gave moments to 13 of 22 that have no magnetic order. Its competing phases and elements may have used any of our builds. Put on one zero, their energies agreed within 0.13 meV per atom in nine of ten, but about one magnetic run in fifty ended in another state."}, "notes": ["The moments are spins alone, and a site's is that within a sphere whose radius is about 0.4 of its atom's shortest bond.", "Plain r²SCAN's moments in the antiferromagnetic metals that we tested were about right where the measured ones are large, but 1 to 2 μB too high where those are about 2 μB or less. Plain r²SCAN also gives moments, small or large, to many metals that have no magnetic order."], "caution": "Some of these results are doubtful; see the notes after them.", "values": {"magnetic_order": "antiferromagnetic", "kind_of_order_is_decided_in_this_method": true, "net_moment_μB_per_formula_unit": 0.0, "site_moments_μB": {"V": [2.2, -2.2]}, "list_of_orders": [{"order": "the ground state's order (spins opposed in all of the V–V pairs at 8.49 Å)", "energy_meV_per_magnetic_atom": -31}, {"order": "parallel spins", "energy_meV_per_magnetic_atom": 0}, {"order": "spins opposed in half of the V–V pairs at 8.49 Å", "energy_meV_per_magnetic_atom": 24}, {"order": "no moments", "energy_meV_per_magnetic_atom": 374}]}, "structure": {"cell": {"a": 9.804}, "sites": [["V", "2a", 0, 0, 0], ["Al", "8c", 0.169, 0.169, 0.169], ["Al", "24g", 0.0931, 0.0931, 0.7165], ["Al", "24g", 0.1389, 0.1389, 0.4502]], "relaxed_in": "r²SCAN", "starting_structure": "a calculated one from the Open Quantum Materials Database"}, "ground_state": {"method": "r²SCAN", "program": "dft", "energy_above_hull_meV_per_atom": 103}, "notes_on_the_results": {"notes": ["By their coarse meshes of k-points, the list's energies can be several meV off.", "Spins are opposed in all of the V–V pairs at 8.49 Å and in none at 9.80 Å. The spins form alternating (100) layers, 4.9 Å apart. With its spins parallel, the net moment is 2.59 μB per formula unit, which counts the spin outside the spheres too.", "This is the lowest state found from four collinear starts. The list's distances and energies, per V, are from rougher runs with fewer k-points, on the structure relaxed from parallel spins. With the two compared states relaxed and with the full k-points, this state lies 37 meV per V below parallel spins."]}}